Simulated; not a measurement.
{"formula": "HfRh3", "space_group": "Pm-3m", "property": "the elastic constants, and the bulk, shear and Young's moduli, in a hybrid", "method": {"name": "small strains in a hybrid, starting from the crystal as relaxed in HSEsol", "program": "dft", "run_in": "HSEsol", "as_run": ["The DFT code strained the relaxed crystal in HSEsol. Its stresses are corrected for a coarse k-mesh by runs of r²SCAN. r²SCAN has next to no gap there, so that correction is rough."], "in_general": "The crystal is strained slightly along each independent direction, in the hybrid that relaxed it and its own magnetic order. Each cell's atoms are relaxed on a coarse k-mesh, and r²SCAN's change of stress on a fine one corrects for that, except in a magnetic or correlated insulator, or where a strain nearly closes r²SCAN's gap. The moduli are Hill's means at 0 K. The DFT code relaxes the crystal and each strained cell's atoms, and gives the stresses. Our own scripts combine them and fit the constants."}, "caution": "Some of these results are doubtful; see the notes after them.", "values": {"bulk_modulus_in_GPa": 264, "shear_modulus_in_GPa": 149, "Young's_modulus_in_GPa": 376}, "structure": {"cell": {"a": 3.872}, "sites": [["Hf", "1a", 0, 0, 0], ["Rh", "3c", 0, 0.5, 0.5]], "relaxed_in": "HSEsol", "starting_structure": "a measured one from the Crystallography Open Database"}, "notes_on_the_results": {"notes": ["The DFT code strained the relaxed crystal in HSEsol. Its stresses are corrected for a coarse k-mesh by runs of r²SCAN. r²SCAN has next to no gap there, so that correction is rough.", "Elastic constants in GPa (atoms relaxed under strains of about 2%): C₁₁ = 410, C₁₂ = 192, C₄₄ = 183.", "A polycrystal, by Hill's mean: bulk modulus 264 GPa, shear modulus 149 GPa, Young's modulus 376 GPa, Poisson's ratio 0.26.", "With 686 k-points on the coarse mesh in place of 500, the bulk and shear moduli are 264 and 149 GPa, and single strains' stiffnesses move by up to 1%.", "Held at the hybrid's lattice and not its own, and with its atoms relaxed, r²SCAN gives a bulk modulus of 280 GPa and a shear modulus of 141 GPa."], "on_the_method": {"caveats": ["With 686 k-points on the coarse mesh in place of 500, the bulk and shear moduli are 264 and 149 GPa, and single strains' stiffnesses move by up to 1%."]}}, "run_times": {"this_calculation": ["r²SCAN relaxation in a fixed cell for the elastic constants, 3 runs (4 atoms, 19×19×19 k-mesh, 1 step): 6 to 16 s each on 16 vCPUs (AMD EPYC), summing to 36 s.", "HSEsol relaxation in a fixed cell for the elastic constants, 2 runs (4 atoms, 500 k-points, 1 step): 41 to 51 s each on 16 vCPUs (AMD EPYC).", "r²SCAN single point for the elastic constants, 4 runs (4 atoms): from 6 s (500 k-points) to 9 s (686 k-points) on 4 vCPUs, summing to 32 s.", "r²SCAN single point for the elastic constants, 2 runs (4 atoms, 19×19×19 k-mesh): 11 s each on 16 vCPUs (AMD EPYC).", "HSEsol single point for the elastic constants, 2 runs (4 atoms, 686 k-points): 52 to 58 s each on 16 vCPUs (AMD EPYC).", "Together these used 71 vCPU-minutes."]}}